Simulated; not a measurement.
{"formula": "La2FeRhSi4", "space_group": "Amm2", "property": "relaxed structure and formation energy", "method": {"name": "r²SCAN", "program": "dft", "known_error": "On magnetic metals in our tests, it missed measured formation enthalpies by 0.08 eV per atom and volumes by 2% on average. Its competing phases and elements may have used any of our builds. Put on one zero, their energies agreed within 0.13 meV per atom in nine of ten, but about one magnetic run in fifty ended in another state."}, "notes": ["A learned potential took the relaxation's first steps, and DFT finished it. No distortion of lower symmetry was looked for, except any that an order of spins or orbitals brings, so the crystal may be unstable against one.", "The hull is built from a list of measured and predicted phases of these elements, in the same method. Most of those were relaxed by a learned potential and then loosely by DFT, which in a few left the potential's cell as it was.", "In our tests the cohesive energies of 22 transition metals missed by 0.4 eV per atom on average, and a compound carries its elements' errors in proportion.", "The states at the Fermi level are averaged over about 0.1 eV.", "A label such as La1 counts that element's sites, in the structure's order.", "Our list of phases has no other structure of this formula, so none was compared.", "r²SCAN puts the magnetic metals Cr, Fe and Co too low in energy beside many of their compounds, so one that has been made can seem unstable, most of all where that element is among its competing phases. In our tests, the formation energies of CoSb, Co₂P, Zr₂Co, HfCo₂, FeGe, FeSi and Cr₃Si lay about 0.1 to 0.2 eV per atom above measured ones, but those of Pt's alloys with Cr or Fe (CrPt₃, FePt, FePt₃ and Fe₃Pt) lay about as far below.", "r²SCAN can give a metal moments that are too large, or that the real one lacks, and can choose the wrong order."], "structure": {"cell": {"a": 4.129, "b": 4.268, "c": 17.142}, "sites": [["La", "2a", 0, 0, 0], ["La", "2b", 0.5, 0, 0.2073], ["Fe", "2a", 0, 0, 0.3539], ["Rh", "2b", 0.5, 0, 0.8547], ["Si", "2a", 0, 0, 0.6404], ["Si", "2a", 0, 0, 0.7885], ["Si", "2b", 0.5, 0, 0.4202], ["Si", "2b", 0.5, 0, 0.5668]], "relaxed_in": "r²SCAN", "before_relaxation": {"source": "a calculated one from the Open Quantum Materials Database", "space_group": "Amm2", "cell": {"a": 4.078, "b": 4.214, "c": 17.221}, "sites": [["La", "2a", 0, 0, 0], ["La", "2b", 0.5, 0, 0.2086], ["Fe", "2a", 0, 0, 0.354], ["Rh", "2b", 0.5, 0, 0.8547], ["Si", "2a", 0, 0, 0.6412], ["Si", "2a", 0, 0, 0.7879], ["Si", "2b", 0.5, 0, 0.4197], ["Si", "2b", 0.5, 0, 0.5663]]}}, "values": {"formation_energy_eV_per_atom": -0.775, "energy_above_hull_meV_per_atom": 35, "cohesive_energy_eV_per_atom": 5.36, "band_gap_eV": 0.0, "states_at_fermi_level_per_eV_per_atom": 0.63, "unenhanced_sommerfeld_coefficient_mJ_per_K2_per_mol_of_atoms": 1.49, "density_g_per_cm3": 6.03, "volume_Å3_per_atom": 18.88, "magnetic_order": "antiferromagnetic", "kind_of_order_is_decided_in_this_method": true, "net_moment_μB_per_formula_unit": 0.0, "dimensions_of_bonding": 3, "is_polar": true, "nearest_neighbours_Å": {"Fe–Si": 2.36, "Rh–Si": 2.36, "Si–Si": 2.42, "La–Si": 3.18}, "neighbours": {"La1 and La2": "10 Si at 3.18 to 3.28 Å, 2 Rh at 3.24 to 3.31 Å and 2 Fe at 3.25 to 3.29 Å [1 more Si at 3.62 to 3.65 Å]", "Fe": "4 Si (2 at 2.36 and 2 at 2.41 Å), 4 Rh at 2.97 Å and 4 La (2 at 3.25 and 2 at 3.29 Å)", "Rh": "4 Si (2 at 2.36 and 2 at 2.41 Å), 4 Fe at 2.97 Å and 4 La (2 at 3.24 and 2 at 3.31 Å)", "Si1 and Si4": "3 Si at 2.42 to 2.54 Å and 6 La at 3.18 to 3.22 Å", "Si2 and Si3": "2 Rh at 2.36 to 2.41 Å, 2 Fe at 2.36 to 2.41 Å, 1 Si at 2.51 to 2.54 Å and 4 La at 3.27 to 3.28 Å [1 more La at 3.62 to 3.65 Å]"}, "lowest_mixture_of_other_formulas": [{"formula": "La2RhSi3", "space_group": "P6/mmm", "share_of_atoms": 0.75, "formation_energy_eV_per_atom": -0.989, "structure_is_from": "the Materials Project"}, {"formula": "FeSi", "space_group": "P2_13", "share_of_atoms": 0.25, "formation_energy_eV_per_atom": -0.276, "structure_is_from": "the Materials Project"}], "energy_above_that_mixture_meV_per_atom": 35}, "notes_on_the_results": {"notes": ["The formation energy is relative to double hcp La, ferromagnetic bcc Fe, fcc Rh and diamond Si."]}, "run_times": {"relaxation_and_ground_state": ["The learned potential PET-OMat, first guess at the structure, which DFT may not use (8 atoms): 13 s on 4 vCPUs (AMD EPYC).", "r²SCAN single point, 7 runs (8 atoms): from 16 s (200 k-points, light settings) to 45 s (216 k-points, spin-polarised, light settings) on 4 vCPUs (Intel Xeon), summing to 3.6 min.", "r²SCAN single point, 5 runs (spin-polarised): from 21 s (16 atoms, 108 k-points, light settings) to 41 s (16 atoms, 288 k-points) on 16 vCPUs, summing to 2.5 min.", "r²SCAN relaxation, 5 runs (spin-polarised): from 16 s (8 atoms, 270 k-points, 5 steps) to 2.6 min (16 atoms, 120 k-points, 14 steps) on 16 vCPUs, summing to 4.7 min.", "r²SCAN single point with band energies (16 atoms, 288 k-points, bands at 219 k-points, spin-polarised): 3.8 min on 16 vCPUs (Intel Xeon).", "Together these used 3.2 vCPU-hours."]}}